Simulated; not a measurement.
{"formula": "Ti4MoGe3", "space_group": "I4/mcm", "property": "Bader charges", "method": {"name": "r²SCAN, with Bader's analysis of the density", "program": "our DFT code", "known_error": "In our tests on over 100 crystals, our DFT code's and VASP's mean charges of an element differed by 0.01 e in the median, and by about 0.3 e at most, in perchlorates, where our DFT code's match a calculation with all the electrons."}, "notes": ["A Bader charge is not an oxidation state: in a salt it's usually smaller, and in an alloy it also counts how the atoms share the space.", "Our own script averages the atoms' charges, and gives any maximum of the density on a bond between two like atoms of a non-metal or metalloid to those atoms.", "Electrons between the atoms, as in an electride, count as an atom's unless the density has a maximum there."], "structure": {"cell": {"a": 9.933, "c": 5.084}, "sites": [["Ti", "16k", 0.0766, 0.2227, 0], ["Mo", "4b", 0, 0.5, 0.25], ["Ge", "4a", 0, 0, 0.25], ["Ge", "8h", 0.1634, 0.6634, 0]], "relaxed_in": "r²SCAN", "starting_structure": "a calculated one from the Alexandria database"}, "values": {"mean_charges_e": {"Ti": 1.15, "Mo": -0.08, "Ge": -1.51}, "mean_basin_volumes_Å3": {"Ti": 11.3, "Mo": 17.2, "Ge": 20.9}}, "ground_state": {"method": "r²SCAN", "program": "our DFT code", "energy_above_hull_meV_per_atom": 0, "magnetic_order": "none"}, "run_times": {"this_property": ["Our DFT code, r²SCAN single point with Bader charges (16 atoms, 360 k-points): 92 s on 4 vCPUs (Intel Xeon)."]}}